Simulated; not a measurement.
{"formula": "Sr4Y2Cu4Fe2O15", "space_group": "Fmmm", "property": "band gap", "method": {"name": "HSE06, without phonons or spin–orbit coupling", "program": "dft", "known_error": "In our tests on 44 magnetic insulators of 3d metals, HSE06 missed the measured gap, mostly an edge of absorption, by 0.7 eV on average, and was usually too wide."}, "notes": ["Whether the gap is direct is left open, since the calculated cell is nearly 2 copies of a smaller one, whose bands it folds together.", "HSE06 can hold up moments and open a false gap in a compound that is really a metal, as many with one d electron or a mixed valence are.", "The remaining notes are on the crystal's structure and ground state.", "r²SCAN binds monovalent Cu in oxides too weakly against divalent Cu and the metal, by about 0.1 eV for each Cu atom in our test against measurement. So it makes Cu₂O unstable against CuO and Cu, though the real one is stable.", "r²SCAN+U can choose the wrong magnetic order, or give one to a crystal that really has none."], "caution": "The crystal's structure or ground state is in some doubt; see the notes after the results.", "values": {"band_gap_eV": 0.73, "gap_type": null, "least_direct_gap_eV": null, "sizes_of_the_largest_moments_within_atomic_spheres_μB": {"Fe": 3.2, "Cu": 0.69}}, "structure": {"cell": {"a": 7.649, "b": 7.688, "c": 22.332}, "sites": [["Sr", "16m", 0, 0.2416, 0.0916], ["Y", "8c", 0, 0.25, 0.25], ["Cu", "16n", 0.2475, 0, 0.3239], ["Fe", "8g", 0.2423, 0, 0], ["O", "4a", 0, 0, 0], ["O", "8e", 0.25, 0.25, 0], ["O", "8i", 0, 0, 0.1801], ["O", "8i", 0, 0, 0.3089], ["O", "16j", 0.25, 0.25, 0.1855], ["O", "16n", 0.2161, 0, 0.4192]], "relaxed_in": "r²SCAN+U (U = 2.5 eV on Fe)", "starting_structure": "a calculated one from the Materials Project"}, "ground_state": {"method": "r²SCAN+U", "program": "dft", "energy_above_hull_meV_per_atom": 43, "band_gap_eV": 0.0, "magnetic_order": "antiferromagnetic"}, "notes_on_the_results": {"notes": ["The structure was relaxed as a metal's, since r²SCAN+U leaves it no gap.", "The remaining notes are on the crystal's structure and ground state.", "The crystal comes out as a metal with its U, which suits insulators: a U favours moments, and an order of charges or orbitals that would open a gap can be missed."]}, "run_times": {"this_property": ["HSE06 single point with band energies, 3 runs (27 atoms, 75 k-points, spin-polarised): from 2.3 min (bands at 4 k-points) to 2.7 min (bands at 6 k-points) on 32 vCPUs (AMD EPYC), summing to 7.4 min.", "PBEsol+U single point, 2 runs (27 atoms, 9 k-points, spin-polarised): 14 to 16 s each on 4 vCPUs (AMD EPYC).", "PBEsol+U search for the lowest filling of the orbitals (27 atoms, 9 k-points, spin-polarised, light settings): 20 s on 4 vCPUs (AMD EPYC).", "Together these used 4.0 vCPU-hours."]}}